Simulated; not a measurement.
{"film": "amorphous ZnSnO₃", "gas": "H₂", "bond": "Zn–O", "reaction": "Zn–O + H₂ → Zn–H + H–O", "method": "Plane-wave PAW DFT in VASP 6.6.1, at Γ, in fixed periodic cells with one molecule and no spin. The learned potential PET-MAD, with D3(BJ), proposed paths from each bond's roomiest sides, chose the bonds that DFT repeats, and chose the optimiser's steps. r²SCAN+rVV10 converged every minimum and saddle on its own forces at 400 eV, and relaxed down both sides of each saddle. Vibrations, and the energies that an outcome or a doubt quotes, are also at those settings. The other energies are single points at those structures, at 600 eV and with harder PAW datasets for most non-metals, in r²SCAN+rVV10, r²SCAN, rev-vdW-DF2 and PBE0-D3(BJ), of which the last three may prefer other structures. The top and the products were also tried as a triplet and with opposed spins, in r²SCAN+rVV10.", "cells": "The film is modelled by 6 periodic cells, with no surface, which were chosen from 8 for a low energy and a wide gap. First the learned potential PET-MAD-S 1.6 quenched them from the melt at a median of about 60 K/ps, with springs to keep hot anions from pairing. r²SCAN, in an earlier build of our DFT code, then aged each by keeping whichever of over 100 local disturbances lowered it, and r²SCAN+rVV10 relaxed it to zero stress. This record uses 2 of them, with their atoms relaxed again in VASP.", "atoms_in_a_cell": {"O": 63, "Sn": 21, "Zn": 21}, "check_against_measurements": "These reactions missed our check against the literature, which is thin, and covers only H₂O and H₂ at Si–O, Ge–O, Si–Si and Si–N. With zero-point energies, r²SCAN+rVV10's lowest energies of reaction were 0.5 to 1.6 eV under four measured enthalpies, in silica, a sodium silicate and amorphous silicon, with one sign right. That mean error of 1.1 eV, or 530% of their size, misses both our first mark of 35% and the looser 0.3 eV that replaced it. Looking afterwards, we found each measured value between our lowest and typical ones, so these quickly made cells' most strained bonds are probably weaker than those that such measurements see. Only two of three measured orders were right, as H₂ came out harder to free from silicon than from its nitride. Two barriers met their mark of 25% on average, which says little: H₂'s release from silicon was 36% too high, and SiO₂'s typical barrier for H₂O matched a value that a model only extrapolates from the growth of cracks.", "known_errors": "In 14 such reactions of small molecules, all four functionals put the top too low against CCSD(T), by 0.16 to 0.23 eV on average (12 to 18%). So their agreement doesn't bound the error, and a rate may be 10³ to 10⁴ times too high at 25 °C, though tunnelling would raise the true one. Their energies of reaction were 0.03 to 0.05 eV off (4 to 8%). At 26 bonds in films, none of them a sulphide or selenide, our second DFT code agreed in r²SCAN+rVV10 to about 0.01 eV (1 to 2%). So did a 2×2×2 mesh, but for In₂O₃ and silicon's Si–Si, where it was 0.05 to 0.08 eV higher (3 to 13%). The search can miss the molecule's lowest pose near a bond, which leaves a barrier too low. The rest is by the learned potential. In a cell twice as wide, tops moved by 0.05 eV on average (3%) and products by 0.08 eV (13%), mostly down. The choice of random bonds leaves a typical value unsure by about 0.2 eV (11% of a top, and 27% of an energy of reaction), and a lowest value depends on these cells' few most strained bonds. The search is less sure in a film with a metal. In three of six such cases, twice the effort found a top or products 0.3 to 0.4 eV lower (about half the lowest values' mean size). It moved medians by up to 0.4 eV (45% of their mean size) for H₂O, and by up to 1.9 eV (160%) for HBr in Al₂O₃, so a large molecule's typical values in a dense film mean little.", "definitions": "The molecule H–Y splits across one of the film's bonds M–X, to give M–Y and X–H. Here M is Zn, X is O, and Y is the molecule's other H. At a metal, Y usually ends among several cations, of which M is only one and needn't be the nearest, so a film's different bonds can give much the same products. H₂ might instead reduce the cations, with both H on O, which wasn't searched, and may end far lower. Energies over the free gas include the strain of making room in a cell of fixed volume, which a surface would spare, and which can outweigh the bonds' own energies in a dense film or for a large molecule. The molecule reacts alone, inside the film. A second molecule, a surface, a charge or a radical can lower the barrier greatly. Other reactions, as where H goes to an atom that isn't bonded to M, weren't searched, and may be easier or end lower. These products too may lie lower once they have moved further apart. The top is the path's highest saddle, and the barrier counts from the lowest minimum found before it, which is usually the intact molecule near the bond or bound to M. Its way through the film to that minimum isn't included, and may be the slower step. The potential also proposed other forms of the molecule and of the products near the path's two ends, and the ways between those and the path weren't followed. The energy of reaction is that of the products' lowest form found. Where the film relaxed lower once the gas was taken away, energies count from that. Rates are for one bond, by harmonic transition-state theory, with no tunnelling or back reaction. Only the molecule, M, X and X's own H vibrate, none more softly than 60 cm⁻¹. A prefactor goes with the barrier as given, and so holds the zero-point term. The rate at 1 bar is the rate once there times the chance that a molecule is there, in equilibrium with an ideal gas, and free energies have each gas at 1 bar. The film needn't last at these temperatures.", "search": "The cells have 145 such bonds. The potential searched 16 at random, and 16 more whose tops or products were their cell's lowest in a quicker look at the rest. At the random ones it found a saddle at 11, products that didn't last at 3 and the molecule splitting at another bond first at 2. Those counts aren't DFT's.", "summary_eV": {"the lowest top over the free gas": {"r²SCAN+rVV10": 0.76, "r²SCAN": 0.89, "rev-vdW-DF2": 0.89, "PBE0-D3(BJ)": 0.74, "note": "Of the 6 bonds studied, the molecule falls apart from a start with the bond already open at 1. The lowest start from which it falls apart lies about 1.7 eV over the free gas, in r²SCAN+rVV10. With the gas taken from the path's start, the film relaxes to a form 0.22 eV over its first, so energies over the bare film may be too high by as much, and the barrier off by as much."}, "the barrier at the bond with the lowest top": {"r²SCAN+rVV10": 0.34, "r²SCAN": 0.34, "rev-vdW-DF2": 0.31, "PBE0-D3(BJ)": 0.37, "note": "Of the 6 bonds studied, the molecule falls apart from a start with the bond already open at 1. With the gas taken from the path's start, the film relaxes to a form 0.22 eV over its first, so energies over the bare film may be too high by as much, and the barrier off by as much."}, "the lowest energy of reaction": {"r²SCAN+rVV10": 0.21, "r²SCAN": 0.35, "rev-vdW-DF2": 0.38, "PBE0-D3(BJ)": 0.21, "note": "H₂ might instead reduce the cations, with both H on O, which wasn't searched, and may end far lower."}, "a typical top over the free gas": {"r²SCAN+rVV10": 1.69, "r²SCAN": 1.82, "rev-vdW-DF2": 1.77, "PBE0-D3(BJ)": 1.73, "note": "It's over 3 bonds. M and X stay bonded at 1 of them. A doubt at one of them: The path's own end is only 0.16 eV under its top, so the way on to the products' lowest form may pass higher. A doubt at one of them: It isn't known whether the film goes back to what it was once the gas is taken away. The path's stretches weren't all joined by saddles' own descents, so it may have a further hump. A doubt at one of them: The path's stretches weren't all joined by saddles' own descents, so it may have a further hump."}, "a typical barrier": {"note": "None is given at a metal, where it would mostly measure dragging a bound molecule from another cation to a crowded bond."}, "a typical energy of reaction": {"r²SCAN+rVV10": 1.22, "r²SCAN": 1.37, "rev-vdW-DF2": 1.22, "PBE0-D3(BJ)": 1.29, "note": "It's over 3 bonds. M and X stay bonded at 1 of them. A doubt at one of them: It isn't known whether the film goes back to what it was once the gas is taken away."}}, "methods_agree_on": {"the sign of the lowest energy of reaction": true, "the sign of a typical energy of reaction": true, "the order of the bonds' tops": true, "the order of their energies of reaction": false}, "bonds": [{"cell": 1, "atoms_M_and_X": [96, 41], "chosen_for": "being typical", "outcome": "The path has one saddle. The products' lowest form is 0.11 eV under the path's own end. M and X stay bonded in the products.", "over_the_free_gas_and_the_bare_film_eV": {"before the top": {"r²SCAN+rVV10": 0.78, "r²SCAN": 0.91, "rev-vdW-DF2": 0.9, "PBE0-D3(BJ)": 0.73}, "top": {"r²SCAN+rVV10": 1.61, "r²SCAN": 1.75, "rev-vdW-DF2": 1.64, "PBE0-D3(BJ)": 1.64}, "products": {"r²SCAN+rVV10": 1.31, "r²SCAN": 1.47, "rev-vdW-DF2": 1.13, "PBE0-D3(BJ)": 1.53}}, "barrier_eV": {"r²SCAN+rVV10": 0.83, "r²SCAN": 0.84, "rev-vdW-DF2": 0.74, "PBE0-D3(BJ)": 0.9}, "r²SCAN+rVV10": {"zero-point_energies_to_add_eV": {"before the top": 0.17, "top": 0.09, "products": 0.23}, "top's_imaginary_wavenumber_with_the_rest_of_the_film_held_per_cm": 666, "bare_film": {"M's_neighbours_Å": "O 1.97, O 1.98, O 1.99, O 2.06, O 2.11", "X's_neighbours_Å": "Sn 1.98, Sn 2.02, Zn 2.06, Zn 2.28", "angles_at_X_from_M_degrees": [104, 109, 110], "distances_Å": {"M–X": 2.06}, "Bader_charges": {"M": 1.31, "X": -1.28}, "gap_at_Γ_eV": {"r²SCAN+rVV10": 1.24, "PBE0-D3(BJ)": 3.16}}, "before the top": {"distances_Å": {"M–X": 2.06, "M–Y": 2.16, "Y–H": 0.75, "X–H": 2.34}, "Bader_charges": {"M": 1.32, "X": -1.27, "Y": -0.04, "H": 0.02}, "Y's_neighbours_Å": "H 0.75", "gap_at_Γ_eV": {"r²SCAN+rVV10": 1.29, "PBE0-D3(BJ)": 3.19}}, "top": {"distances_Å": {"M–X": 2.3, "M–Y": 2.12, "Y–H": 1.03, "X–H": 1.18}, "Bader_charges": {"M": 1.29, "X": -1.23, "Y": -0.33, "H": 0.4}, "gap_at_Γ_eV": {"r²SCAN+rVV10": 1.13, "PBE0-D3(BJ)": 2.53}}, "products": {"distances_Å": {"M–X": 2.16, "M–Y": 1.73, "Y–H": 3.51, "X–H": 0.98}, "Bader_charges": {"M": 1.25, "X": -1.29, "Y": -0.32, "H": 0.64}, "Y's_neighbours_Å": "Zn 1.73, Zn 1.79", "gap_at_Γ_eV": {"r²SCAN+rVV10": 0.85, "PBE0-D3(BJ)": 2.06}}, "atoms_about_M_at_the_top_Å": "Zn(M) 0.00 0.00 0.00; O -1.15 0.31 1.51; O 1.37 -1.36 -0.32; O -1.05 -1.00 -1.34; H(H) 1.71 0.81 -0.70; H(Y) 1.15 0.84 -1.57; O -0.17 2.17 -0.20; O(X) 2.10 0.86 0.41; Sn 0.80 -1.77 -2.20; Sn -1.94 2.05 0.81; Sn 1.66 2.75 0.96; O 1.01 2.10 2.75; Sn 3.64 -0.46 0.71; O 0.59 -0.51 -3.79; Zn 2.59 2.01 -2.10; O 3.06 0.26 -2.68; O 2.38 3.45 -0.79; O 0.87 2.74 -3.23; O 3.65 0.44 2.54; O 4.71 0.95 -0.44", "rates": {"25 °C": {"log10_prefactor_per_s": 14.0, "log10_rate_once_there_per_s": 0.0, "log10_rate_at_1_bar_per_s": -21.1, "its_range_over_the_methods": [-23.4, -21.1], "free_energy_of_reaction_eV": 1.85}, "400 °C": {"log10_prefactor_per_s": 13.2, "log10_rate_once_there_per_s": 7.0, "log10_rate_at_1_bar_per_s": -5.7, "its_range_over_the_methods": [-6.8, -5.7], "free_energy_of_reaction_eV": 2.35}, "900 °C": {"log10_prefactor_per_s": 12.8, "log10_rate_once_there_per_s": 9.3, "log10_rate_at_1_bar_per_s": -0.5, "its_range_over_the_methods": [-1.1, -0.5], "free_energy_of_reaction_eV": 3.02}}}, "doubts": ["Some of these results are doubtful; see the notes after them."], "notes_on_the_results": {"doubts": ["The path's own end is only 0.16 eV under its top, so the way on to the products' lowest form may pass higher."]}}, {"cell": 1, "atoms_M_and_X": [98, 50], "chosen_for": "low products", "outcome": "With the bond already open, the molecule falls apart. It was let go from a structure that the potential had relaxed with the molecule held together, which is no minimum, and which r²SCAN+rVV10 at 400 eV puts about 1.7 eV over the free gas. ", "over_the_free_gas_and_the_bare_film_eV": {"products": {"r²SCAN+rVV10": 0.21, "r²SCAN": 0.35, "rev-vdW-DF2": 0.38, "PBE0-D3(BJ)": 0.21}}, "r²SCAN+rVV10": {"zero-point_energies_to_add_eV": {"products": 0.23}, "bare_film": {"M's_neighbours_Å": "O 1.88, O 1.91, O 1.94, O 2.08", "X's_neighbours_Å": "Zn 1.88, Zn 1.93, Zn 1.95", "angles_at_X_from_M_degrees": [97, 101], "distances_Å": {"M–X": 1.88}, "Bader_charges": {"M": 1.27, "X": -1.24}, "gap_at_Γ_eV": {"r²SCAN+rVV10": 1.24, "PBE0-D3(BJ)": 3.16}}, "products": {"distances_Å": {"M–X": 3.32, "M–Y": 1.6, "Y–H": 1.43, "X–H": 0.98}, "Bader_charges": {"M": 1.17, "X": -1.29, "Y": -0.38, "H": 0.58}, "Y's_neighbours_Å": "Zn 1.60, Zn 1.78", "other_bonds_changed": {"made": {"O–Zn": 1, "O(X)–Sn": 1, "O(X)–Zn": 1, "Zn–H(Y)": 1}, "parted": {"O(X)–Zn": 2}}, "gap_at_Γ_eV": {"r²SCAN+rVV10": 1.5, "PBE0-D3(BJ)": 3.4}}, "atoms_about_M_in_the_products_Å": "Zn(M) 0.00 0.00 0.00; H(Y) 1.16 -0.30 1.06; O -0.55 0.55 -1.76; O -1.09 1.32 0.88; O -1.26 -1.59 -0.38; H(H) 1.97 -1.38 0.60; Zn 0.92 -0.77 2.76; Zn -0.13 -3.06 -0.81; O 2.56 1.78 0.78; O -0.79 -1.77 2.68; O(X) 2.39 -2.25 0.47; O 1.04 1.20 3.21; Zn 3.07 -2.15 -1.54; Zn 4.06 0.58 0.56; O 1.63 -3.68 -1.58; O 2.27 -1.95 3.48; O 4.48 -1.05 -0.41; Zn 2.07 -4.57 0.16; Sn 4.33 -2.42 1.26; O 3.51 -4.29 1.32", "rates": {"25 °C": {"free_energy_of_reaction_eV": 0.75}, "400 °C": {"free_energy_of_reaction_eV": 1.24}, "900 °C": {"free_energy_of_reaction_eV": 1.9}}}}, {"cell": 1, "atoms_M_and_X": [101, 20], "chosen_for": "a low top", "outcome": "The path has one saddle.", "over_the_free_gas_and_the_bare_film_eV": {"before the top": {"r²SCAN+rVV10": 0.42, "r²SCAN": 0.55, "rev-vdW-DF2": 0.58, "PBE0-D3(BJ)": 0.37}, "top": {"r²SCAN+rVV10": 0.76, "r²SCAN": 0.89, "rev-vdW-DF2": 0.89, "PBE0-D3(BJ)": 0.74}, "products": {"r²SCAN+rVV10": 0.54, "r²SCAN": 0.68, "rev-vdW-DF2": 0.64, "PBE0-D3(BJ)": 0.58}}, "barrier_eV": {"r²SCAN+rVV10": 0.34, "r²SCAN": 0.34, "rev-vdW-DF2": 0.31, "PBE0-D3(BJ)": 0.37}, "r²SCAN+rVV10": {"zero-point_energies_to_add_eV": {"before the top": 0.16, "top": 0.11, "products": 0.22}, "top's_imaginary_wavenumber_with_the_rest_of_the_film_held_per_cm": 221, "bare_film": {"M's_neighbours_Å": "O 1.90, O 2.00, O 2.00, O 2.07", "X's_neighbours_Å": "Zn 1.93, Zn 2.05, Sn 2.06, Zn 2.07", "angles_at_X_from_M_degrees": [97, 111, 125], "distances_Å": {"M–X": 2.07}, "Bader_charges": {"M": 1.32, "X": -1.26}, "gap_at_Γ_eV": {"r²SCAN+rVV10": 1.24, "PBE0-D3(BJ)": 3.16}}, "before the top": {"distances_Å": {"M–X": 4.25, "M–Y": 2.66, "Y–H": 0.76, "X–H": 1.93}, "Bader_charges": {"M": 1.33, "X": -1.23, "Y": -0.08, "H": 0.08}, "Y's_neighbours_Å": "H 0.76", "other_bonds_changed": {"made": {"O–Zn(M)": 1}}, "gap_at_Γ_eV": {"r²SCAN+rVV10": 1.26, "PBE0-D3(BJ)": 3.14}}, "top": {"distances_Å": {"M–X": 3.26, "M–Y": 1.84, "Y–H": 0.9, "X–H": 1.35}, "Bader_charges": {"M": 1.27, "X": -1.21, "Y": -0.33, "H": 0.34}, "gap_at_Γ_eV": {"r²SCAN+rVV10": 1.33, "PBE0-D3(BJ)": 3.09}}, "products": {"distances_Å": {"M–X": 3.14, "M–Y": 1.68, "Y–H": 1.35, "X–H": 1.01}, "Bader_charges": {"M": 1.2, "X": -1.27, "Y": -0.4, "H": 0.58}, "Y's_neighbours_Å": "Zn 1.68, Zn 1.85", "gap_at_Γ_eV": {"r²SCAN+rVV10": 1.31, "PBE0-D3(BJ)": 2.9}}, "atoms_about_M_at_the_top_Å": "Zn(M) 0.00 0.00 0.00; H(Y) 0.07 -1.74 0.58; O 1.83 0.00 0.33; O -1.70 0.83 0.19; O -0.66 -0.66 -1.71; H(H) -0.76 -1.87 0.90; Sn -2.45 0.22 -1.66; O 1.18 2.51 1.05; O(X) -1.97 -2.21 1.37; Zn -3.13 -0.70 1.56; O 1.90 -3.03 -1.03; Zn 0.43 -3.75 -0.04; O -3.55 -1.32 -0.77; Zn -2.80 -3.07 -0.22; O 0.01 -3.85 1.92; O -1.29 -4.15 -0.80; O -1.26 -1.51 4.01; Sn -1.49 -3.19 3.08; O -4.56 -1.86 2.21", "rates": {"25 °C": {"log10_prefactor_per_s": 13.2, "log10_rate_once_there_per_s": 7.5, "log10_rate_at_1_bar_per_s": -7.3, "its_range_over_the_methods": [-9.5, -6.9], "free_energy_of_reaction_eV": 1.07}, "400 °C": {"log10_prefactor_per_s": 12.8, "log10_rate_once_there_per_s": 10.2, "log10_rate_at_1_bar_per_s": 0.3, "its_range_over_the_methods": [-0.7, 0.4], "free_energy_of_reaction_eV": 1.57}, "900 °C": {"log10_prefactor_per_s": 12.6, "log10_rate_once_there_per_s": 11.1, "log10_rate_at_1_bar_per_s": 2.9, "its_range_over_the_methods": [2.3, 3.0], "free_energy_of_reaction_eV": 2.25}}}, "doubts": ["Some of these results are doubtful; see the notes after them."], "notes_on_the_results": {"doubts": ["With the gas taken from the path's start, the film relaxes to a form 0.22 eV over its first, so energies over the bare film may be too high by as much, and the barrier off by as much."]}}, {"cell": 1, "atoms_M_and_X": [102, 38], "chosen_for": "being typical", "outcome": "The path has one saddle. The molecule rests on another atom than M, and the barrier includes its move from there, where it may split more easily.", "over_the_free_gas_and_the_bare_film_eV": {"before the top": {"r²SCAN+rVV10": 0.59, "r²SCAN": 0.71, "rev-vdW-DF2": 0.76, "PBE0-D3(BJ)": 0.51}, "top": {"r²SCAN+rVV10": 1.78, "r²SCAN": 1.89, "rev-vdW-DF2": 1.92, "PBE0-D3(BJ)": 1.75}, "products": {"r²SCAN+rVV10": 1.56, "r²SCAN": 1.68, "rev-vdW-DF2": 1.64, "PBE0-D3(BJ)": 1.57}}, "barrier_eV": {"r²SCAN+rVV10": 1.18, "r²SCAN": 1.18, "rev-vdW-DF2": 1.16, "PBE0-D3(BJ)": 1.24}, "r²SCAN+rVV10": {"zero-point_energies_to_add_eV": {"before the top": 0.18, "top": 0.12, "products": 0.21}, "top's_imaginary_wavenumber_with_the_rest_of_the_film_held_per_cm": 359, "bare_film": {"M's_neighbours_Å": "O 1.94, O 1.95, O 1.98, O 2.07", "X's_neighbours_Å": "Zn 1.97, Sn 1.98, Zn 2.07, Zn 2.28", "angles_at_X_from_M_degrees": [80, 109, 125], "distances_Å": {"M–X": 2.07}, "Bader_charges": {"M": 1.28, "X": -1.27}, "gap_at_Γ_eV": {"r²SCAN+rVV10": 1.24, "PBE0-D3(BJ)": 3.16}}, "before the top": {"distances_Å": {"M–X": 2.01, "M–Y": 2.72, "Y–H": 0.79, "X–H": 4.11}, "Bader_charges": {"M": 1.29, "X": -1.26, "Y": -0.04, "H": 0.07}, "Y's_neighbours_Å": "H 0.79, Zn 1.84", "other_bonds_changed": {"parted": {"O–Zn": 1}}, "gap_at_Γ_eV": {"r²SCAN+rVV10": 1.39, "PBE0-D3(BJ)": 3.31}}, "top": {"distances_Å": {"M–X": 2.64, "M–Y": 1.97, "Y–H": 0.9, "X–H": 1.33}, "Bader_charges": {"M": 1.29, "X": -1.21, "Y": -0.29, "H": 0.34}, "other_bonds_changed": {"made": {"O–Zn": 1, "Zn–H(Y)": 1}, "parted": {"O–Zn": 1}}, "gap_at_Γ_eV": {"r²SCAN+rVV10": 1.31, "PBE0-D3(BJ)": 3.0}}, "products": {"distances_Å": {"M–X": 2.68, "M–Y": 1.78, "Y–H": 1.43, "X–H": 1.0}, "Bader_charges": {"M": 1.25, "X": -1.28, "Y": -0.34, "H": 0.59}, "Y's_neighbours_Å": "Zn 1.63, Zn 1.78", "other_bonds_changed": {"made": {"O–Zn": 1, "Zn–H(Y)": 1}, "parted": {"O–Zn": 1}}, "gap_at_Γ_eV": {"r²SCAN+rVV10": 1.12, "PBE0-D3(BJ)": 2.52}}, "atoms_about_M_at_the_top_Å": "Zn(M) 0.00 0.00 0.00; O -0.77 1.57 0.77; O 1.73 -0.69 -0.57; H(Y) -0.90 -0.24 1.73; O -1.06 -1.42 -0.86; H(H) -0.34 -0.95 1.82; O -0.88 1.26 -2.00; O(X) 0.69 -1.79 1.82; O 1.66 1.00 1.82; Zn -1.90 2.17 -0.57; Zn 1.47 -2.69 -0.16; Sn 1.90 -0.74 2.97; O -2.40 -2.04 1.79; Zn -2.08 -0.47 2.96; O -0.26 -3.95 0.29; O -0.94 1.57 3.60; Zn -0.02 -3.56 2.19; O -0.77 -0.96 4.34; O 2.79 -2.39 3.75", "rates": {"25 °C": {"log10_prefactor_per_s": 13.7, "log10_rate_once_there_per_s": -6.3, "log10_rate_at_1_bar_per_s": -24.5, "its_range_over_the_methods": [-26.9, -24.1], "free_energy_of_reaction_eV": 2.07}, "400 °C": {"log10_prefactor_per_s": 13.4, "log10_rate_once_there_per_s": 4.5, "log10_rate_at_1_bar_per_s": -7.2, "its_range_over_the_methods": [-8.3, -7.0], "free_energy_of_reaction_eV": 2.55}, "900 °C": {"log10_prefactor_per_s": 13.2, "log10_rate_once_there_per_s": 8.1, "log10_rate_at_1_bar_per_s": -1.3, "its_range_over_the_methods": [-1.9, -1.2], "free_energy_of_reaction_eV": 3.2}}}, "doubts": ["It isn't known whether the film goes back to what it was once the gas is taken away.", "Some of these results are doubtful; see the notes after them."], "notes_on_the_results": {"doubts": ["The path's stretches weren't all joined by saddles' own descents, so it may have a further hump."]}}, {"cell": 1, "atoms_M_and_X": [104, 60], "chosen_for": "being typical", "outcome": "The path has one saddle. The barrier counts from another minimum of the molecule's, which lies 0.42 eV under the path's start. The molecule rests on another atom than M, and the barrier includes its move from there, where it may split more easily. The products' lowest form is 0.44 eV under the path's own end.", "over_the_free_gas_and_the_bare_film_eV": {"before the top": {"r²SCAN+rVV10": 1.15, "r²SCAN": 1.27, "rev-vdW-DF2": 1.3, "PBE0-D3(BJ)": 1.08}, "top": {"r²SCAN+rVV10": 1.69, "r²SCAN": 1.83, "rev-vdW-DF2": 1.76, "PBE0-D3(BJ)": 1.79}, "products": {"r²SCAN+rVV10": 0.8, "r²SCAN": 0.94, "rev-vdW-DF2": 0.89, "PBE0-D3(BJ)": 0.77}}, "barrier_eV": {"r²SCAN+rVV10": 0.54, "r²SCAN": 0.56, "rev-vdW-DF2": 0.46, "PBE0-D3(BJ)": 0.7}, "r²SCAN+rVV10": {"zero-point_energies_to_add_eV": {"before the top": 0.19, "top": 0.09, "products": 0.25}, "top's_imaginary_wavenumber_with_the_rest_of_the_film_held_per_cm": 498, "bare_film": {"M's_neighbours_Å": "O 1.96, O 1.97, O 1.99, O 1.99", "X's_neighbours_Å": "Zn 1.91, Zn 1.96, Zn 1.96, Zn 1.99", "angles_at_X_from_M_degrees": [90, 109, 113], "distances_Å": {"M–X": 1.99}, "Bader_charges": {"M": 1.31, "X": -1.25}, "gap_at_Γ_eV": {"r²SCAN+rVV10": 1.24, "PBE0-D3(BJ)": 3.16}}, "before the top": {"distances_Å": {"M–X": 2.02, "M–Y": 2.15, "Y–H": 0.76, "X–H": 2.93}, "Bader_charges": {"M": 1.31, "X": -1.24, "Y": -0.11, "H": 0.09}, "Y's_neighbours_Å": "H 0.76, Zn 1.91", "gap_at_Γ_eV": {"r²SCAN+rVV10": 1.32, "PBE0-D3(BJ)": 3.23}}, "top": {"distances_Å": {"M–X": 3.1, "M–Y": 1.77, "Y–H": 0.91, "X–H": 1.33}, "Bader_charges": {"M": 1.27, "X": -1.2, "Y": -0.26, "H": 0.3}, "other_bonds_changed": {"made": {"O–Sn": 2, "O–Zn": 1}, "parted": {"O–Sn": 1}}, "gap_at_Γ_eV": {"r²SCAN+rVV10": 1.18, "PBE0-D3(BJ)": 2.69}}, "products": {"distances_Å": {"M–X": 3.13, "M–Y": 1.64, "Y–H": 3.16, "X–H": 0.98}, "Bader_charges": {"M": 1.18, "X": -1.26, "Y": -0.36, "H": 0.6}, "Y's_neighbours_Å": "Zn 1.64, Zn 1.71", "other_bonds_changed": {"made": {"Zn–H(Y)": 1}}, "gap_at_Γ_eV": {"r²SCAN+rVV10": 1.38, "PBE0-D3(BJ)": 3.09}}, "atoms_about_M_at_the_top_Å": "Zn(M) 0.00 0.00 0.00; H(Y) 0.79 0.65 1.45; O 0.59 1.54 -1.04; O -1.86 0.12 0.67; O 1.58 -1.22 -0.02; H(H) 0.64 -0.12 1.91; O -1.36 -2.04 -1.17; Zn -1.16 2.18 -1.54; Zn 2.02 2.22 0.21; O(X) 0.42 -0.95 2.92; O 0.96 2.73 1.73; Zn -1.09 0.34 3.22; Zn 0.25 -2.85 2.85; Zn 2.23 -0.64 3.43; O 3.55 0.26 2.42; O -2.41 -1.03 3.63; O 0.04 1.38 4.55", "rates": {"25 °C": {"log10_prefactor_per_s": 14.5, "log10_rate_once_there_per_s": 5.4, "log10_rate_at_1_bar_per_s": -22.3, "its_range_over_the_methods": [-24.7, -22.3], "free_energy_of_reaction_eV": 1.36}, "400 °C": {"log10_prefactor_per_s": 13.8, "log10_rate_once_there_per_s": 9.7, "log10_rate_at_1_bar_per_s": -6.1, "its_range_over_the_methods": [-7.2, -6.1], "free_energy_of_reaction_eV": 1.86}, "900 °C": {"log10_prefactor_per_s": 13.5, "log10_rate_once_there_per_s": 11.2, "log10_rate_at_1_bar_per_s": -0.6, "its_range_over_the_methods": [-1.2, -0.6], "free_energy_of_reaction_eV": 2.53}}}, "doubts": ["Some of these results are doubtful; see the notes after them."], "notes_on_the_results": {"doubts": ["The path's stretches weren't all joined by saddles' own descents, so it may have a further hump."]}}, {"cell": 2, "atoms_M_and_X": [97, 8], "chosen_for": "low products", "no_result": "r²SCAN+rVV10 gave no result here. The search hadn't ended after 77 DFT calculations."}, {"cell": 2, "atoms_M_and_X": [100, 25], "chosen_for": "a low top", "outcome": "The path has one saddle.", "over_the_free_gas_and_the_bare_film_eV": {"before the top": {"r²SCAN+rVV10": 0.55, "r²SCAN": 0.67, "rev-vdW-DF2": 0.74, "PBE0-D3(BJ)": 0.48}, "top": {"r²SCAN+rVV10": 0.81, "r²SCAN": 0.93, "rev-vdW-DF2": 0.98, "PBE0-D3(BJ)": 0.77}, "products": {"r²SCAN+rVV10": 0.55, "r²SCAN": 0.68, "rev-vdW-DF2": 0.72, "PBE0-D3(BJ)": 0.44}}, "barrier_eV": {"r²SCAN+rVV10": 0.26, "r²SCAN": 0.27, "rev-vdW-DF2": 0.24, "PBE0-D3(BJ)": 0.3}, "r²SCAN+rVV10": {"zero-point_energies_to_add_eV": {"before the top": 0.17, "top": 0.1, "products": 0.2}, "top's_imaginary_wavenumber_with_the_rest_of_the_film_held_per_cm": 605, "bare_film": {"M's_neighbours_Å": "O 2.00, O 2.01, O 2.10, O 2.14", "X's_neighbours_Å": "Zn 2.00, Sn 2.02, Sn 2.06", "angles_at_X_from_M_degrees": [102, 117], "distances_Å": {"M–X": 2.0}, "Bader_charges": {"M": 1.34, "X": -1.28}, "gap_at_Γ_eV": {"r²SCAN+rVV10": 1.22, "PBE0-D3(BJ)": 3.13}}, "before the top": {"distances_Å": {"M–X": 3.08, "M–Y": 1.92, "Y–H": 0.79, "X–H": 2.12}, "Bader_charges": {"M": 1.3, "X": -1.32, "Y": 0.13, "H": -0.1}, "Y's_neighbours_Å": "H 0.79, Zn 1.92", "other_bonds_changed": {"made": {"O(X)–Zn": 1}}, "gap_at_Γ_eV": {"r²SCAN+rVV10": 1.33, "PBE0-D3(BJ)": 3.23}}, "top": {"distances_Å": {"M–X": 2.96, "M–Y": 1.67, "Y–H": 0.93, "X–H": 1.33}, "Bader_charges": {"M": 1.24, "X": -1.28, "Y": -0.27, "H": 0.34}, "other_bonds_changed": {"made": {"O–Sn": 1, "O(X)–Zn": 1}}, "gap_at_Γ_eV": {"r²SCAN+rVV10": 1.26, "PBE0-D3(BJ)": 2.93}}, "products": {"distances_Å": {"M–X": 2.95, "M–Y": 1.57, "Y–H": 1.39, "X–H": 1.01}, "Bader_charges": {"M": 1.13, "X": -1.3, "Y": -0.31, "H": 0.57}, "Y's_neighbours_Å": "Zn 1.57", "other_bonds_changed": {"made": {"O–Sn": 1, "O(X)–Zn": 1}, "parted": {"O(X)–Sn": 1}}, "gap_at_Γ_eV": {"r²SCAN+rVV10": 1.17, "PBE0-D3(BJ)": 2.6}}, "atoms_about_M_at_the_top_Å": "Zn(M) 0.00 0.00 0.00; H(Y) -0.12 1.64 0.26; H(H) 0.74 1.76 0.61; O -1.72 -0.84 0.66; O 1.57 -1.10 -0.74; O -0.97 0.09 -1.81; O 0.70 -0.78 1.98; O 1.88 1.56 -1.57; Zn 1.84 -2.03 0.99; O(X) 1.92 1.92 1.18; Zn 0.19 -2.11 -2.10; O -2.27 2.11 -0.67; Sn 1.17 0.93 2.92; O -0.88 1.53 2.79; Sn 2.79 3.05 -0.59; O -0.44 4.05 1.06; O 4.22 1.62 -0.30; O 1.40 2.92 3.52; Zn 3.01 3.24 2.49; O 3.67 4.14 0.82", "rates": {"25 °C": {"log10_prefactor_per_s": 14.0, "log10_rate_once_there_per_s": 9.5, "log10_rate_at_1_bar_per_s": -7.9, "its_range_over_the_methods": [-10.7, -7.2], "free_energy_of_reaction_eV": 1.06}, "400 °C": {"log10_prefactor_per_s": 13.5, "log10_rate_once_there_per_s": 11.5, "log10_rate_at_1_bar_per_s": 0.2, "its_range_over_the_methods": [-1.1, 0.4], "free_energy_of_reaction_eV": 1.54}, "900 °C": {"log10_prefactor_per_s": 13.3, "log10_rate_once_there_per_s": 12.2, "log10_rate_at_1_bar_per_s": 2.9, "its_range_over_the_methods": [2.2, 3.1], "free_energy_of_reaction_eV": 2.19}}}}], "run_times": ["a relaxation of the film alone, in VASP, with no result: 4,453 s on 16 vCPUs (Intel Xeon).", "r²SCAN+rVV10 relaxation of the film alone, in VASP, 2 runs (105 atoms): 911 to 3,166 s each on 16 vCPUs (AMD EPYC).", "a search for the reaction's paths with the learned potential PET-MAD and D3(BJ), 2 runs (107 atoms): 5,467 to 6,272 s each on 8 vCPUs (AMD EPYC).", "r²SCAN+rVV10 search for the saddle and its two sides, in VASP, with the learned potential PET-MAD choosing the steps, 7 runs (107 atoms): 4,799 to 29,187 s each on 16 vCPUs (AMD EPYC, Intel Xeon).", "r²SCAN+rVV10 relaxation of the products, in VASP, with the learned potential PET-MAD choosing the steps, 7 runs (107 atoms): 645 to 2,001 s each on 16 vCPUs (AMD EPYC, Intel Xeon).", "single points in r²SCAN+rVV10, then rev-vdW-DF2, then r²SCAN, then PBE0-D3(BJ), in VASP, 19 runs (2 to 107 atoms): 162 to 13,359 s each on 16 vCPUs (AMD EPYC, Intel Xeon).", "r²SCAN+rVV10 vibrations of the reacting atoms, by finite differences, in VASP, 22 runs (105 to 107 atoms): 1,718 to 11,958 s each on 16 vCPUs (AMD EPYC, Intel Xeon).", "r²SCAN+rVV10 single points with no spin, opposed spins and as a triplet, in VASP, 11 runs (107 atoms): 1,925 to 6,213 s each on 16 vCPUs (AMD EPYC, Intel Xeon).", "r²SCAN+rVV10 relaxation of the film once the gas is taken out, in VASP, with the learned potential PET-MAD choosing the steps, 6 runs (105 atoms): 2,036 to 9,556 s each on 16 vCPUs (AMD EPYC, Intel Xeon).", "r²SCAN+rVV10 relaxation and vibrations of the free gas, in VASP (2 atoms): 198 s on 16 vCPUs (AMD EPYC)."]}